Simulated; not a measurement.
{"formula": "CuAu5Bi4", "space_group": "I4", "property": "electric field gradients and quadrupole couplings", "method": {"name": "r²SCAN", "program": "dft", "known_error": "These runs use's own PAW data, which differ from the ground state's."}, "notes": ["Spin–orbit coupling is left out, which can move the gradients at and beside Au and Bi. In our tests it moved some heavy elements' by next to nothing, and Bi's in Bi₂Se₃ by over half."], "caution": "Some of these results are doubtful; see the notes after them.", "values": {"sites": {"Cu": {"Vzz_1e21_V_per_m2": -2.43, "asymmetry": 0.0, "isotope": "63Cu", "quadrupole_coupling_size_MHz": 12.9, "highest_NQR_line_MHz": 6.46}, "Au1": {"Vzz_1e21_V_per_m2": -11.0, "asymmetry": 0.0, "isotope": "197Au", "quadrupole_coupling_size_MHz": 146, "highest_NQR_line_MHz": 72.9}, "Au2": {"Vzz_1e21_V_per_m2": -10.9, "asymmetry": 0.85, "isotope": "197Au", "quadrupole_coupling_size_MHz": 144, "highest_NQR_line_MHz": 80.5}, "Bi": {"Vzz_1e21_V_per_m2": -8.34, "asymmetry": 0.77, "Vzz_axis": "at 89° to its shortest bond (to Au)", "isotope": "209Bi", "quadrupole_coupling_size_MHz": 85.1, "highest_NQR_line_MHz": 13.5}}}, "structure": {"cell": {"a": 8.662, "c": 6.038}, "sites": [["Cu", "2a", 0, 0, 0], ["Au", "2a", 0, 0, 0.4482], ["Au", "8c", 0.0704, 0.7602, 0.746], ["Bi", "8c", 0.0536, 0.7027, 0.2281]], "relaxed_in": "r²SCAN", "starting_structure": "a calculated one from the Alexandria database"}, "ground_state": {"method": "r²SCAN", "program": "dft", "energy_above_hull_meV_per_atom": 54, "magnetic_order": "none"}, "notes_on_the_results": {"notes": ["The gradients are for atoms at rest. Vzz is the tensor's principal value of largest size. A coupling is the size of eQVzz/h, for the isotope's tabulated quadrupole moment Q (Stone, IAEA, INDC(NDS)-0833, 2021, and for Bi arXiv:2503.19488). A site's number counts its element's sites in the structure's order.", "At Bi, a coarser mesh of k-points changes the gradient by 5%.", "By Löwdin's projections in the DFT code, Bi's p orbital along the axis of Vzz holds 1.11 electrons, and the two across it 1.08 each on average. These counts move charge from anions to cations, so they compare only between sites with like neighbours, and to about 0.03 electron. In our tests an imbalance of under 0.2 electron followed the gradient poorly.", "The gradient at Au1 and Au2 is less sure than the known error says. Those of linear gold(I) were 11 to 38% too small, and those of square-planar gold(III) up to 1.9 mm/s off, most of all where the measured one is near zero.", "At Cu, Au1 and Au2, a coarser mesh of k-points may change the gradient by up to a quarter, or by 0.04 × 10²¹ V/m² where it is small.", "Where the asymmetry is near 1, Vzz's sign and axis say little."]}, "run_times": {"this_property": ["r²SCAN single point with electric field gradients (10 atoms, 2,048 k-points): 42 s on 16 vCPUs (Intel Xeon).", "r²SCAN single point with electric field gradients on a coarser k-mesh as a check (10 atoms, 864 k-points): 96 s on 4 vCPUs (Intel Xeon).", "r²SCAN single point (10 atoms, 384 k-points): 62 s on 4 vCPUs (AMD EPYC).", "Together these used 22 vCPU-minutes."]}}